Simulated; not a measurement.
{"formula": "InSbS3", "space_group": "Pnma", "property": "spin–orbit splittings at the band edges", "method": {"name": "r²SCAN with spin–orbit coupling", "program": "dft", "known_error": "In our tests on 11 semiconductors with no atom heavier than tellurium, r²SCAN's split-off energies were typically 5% under the measured ones (in Carrier and Wei, arXiv:cond-mat/0403409), while its gaps are usually too narrow, and its spin splittings have had only one test against measurement (Sakano et al., arXiv:1205.3005)."}, "notes": ["The bands, and so the gap, were made self-consistent with spin–orbit coupling, with no atom moved.", "The crystal has an inversion, which with time reversal keeps every level twofold, so no band's spins are split.", "Coordinates of k are in the reciprocal axes of the conventional cell.", "The remaining notes are on the crystal's structure and ground state.", "The gap in r²SCAN+rVV10 is typically 20 to 30% too narrow, by our tests."], "caution": "The crystal's structure or ground state is in some doubt; see the notes after the results.", "values": {"r²SCAN_gap_without_the_coupling_eV": 1.69, "r²SCAN_gap_with_the_coupling_eV": 1.66, "valence_top_at": "near k = (0.26, 0.12, 0)", "conduction_bottom_at": "Γ", "valence_spin_splitting_meV": 0, "valence_spin_splitting_coefficient_α_eV_Å": 0, "conduction_spin_splitting_meV": 0, "conduction_spin_splitting_coefficient_α_eV_Å": 0}, "structure": {"cell": {"a": 9.325, "b": 3.824, "c": 13.277}, "sites": [["In", "4c", 0.1526, 0.25, 0.0438], ["Sb", "4c", 0.0268, 0.25, 0.6505], ["S", "4c", 0.001, 0.25, 0.8833], ["S", "4c", 0.1587, 0.25, 0.484], ["S", "4c", 0.3095, 0.25, 0.2082]], "relaxed_in": "r²SCAN+rVV10", "starting_structure": "a calculated one from the Materials Project"}, "ground_state": {"method": "r²SCAN+rVV10", "program": "dft", "energy_above_hull_meV_per_atom": 0, "magnetic_order": "none"}, "notes_on_the_results": {"notes": ["Without the coupling, neither edge is a threefold level that lies clear of the other bands, so no split-off energy is given.", "The remaining notes are on the crystal's structure and ground state.", "Learned potentials relaxed some other structures of this formula and put them higher, and DFT didn't calculate them, so one may still be lower."]}, "run_times": {"this_property": ["r²SCAN single point, 2 runs (20 atoms): 18 s (20 k-points) and 30 s (84 k-points) on 4 vCPUs.", "r²SCAN single point with band energies, 2 runs (20 atoms, 20 k-points): 15 s (bands at 24 k-points) and 21 s (bands at 67 k-points) on 16 vCPUs.", "r²SCAN+SOC single point with band energies (20 atoms, 20 k-points, with a search for the band edges): 24 min on 16 vCPUs (AMD EPYC).", "Together these used 6.5 vCPU-hours."]}}